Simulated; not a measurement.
{"series": "Ions by the loss of Me from SiMe2X, in the gas", "what_changes": "the ligand X", "about": "These values are gathered from the members' own records, and the series may have further members that aren't given here. A pair of members is compared in the methods that have both. The methods disagree on it if two put it in opposite orders, each by more than any stated margin, and it's otherwise too close to tell if one is within that margin. Signs are counted likewise. A percentage is null where the mean size is within the margin. Agreement between methods doesn't show that they're right.", "quantities": [{"quantity": "the threshold at 0 K of dissociative attachment, with the electron on what is lost, in eV", "methods_and_checks": ["A threshold is the least energy that an electron has to bring for the parts at rest, with no barrier or resonance calculated, and a negative one means that the step gives out energy. Single points in PySCF, in a triple-zeta basis with diffuse functions (quadruple zeta for CCSD(T)), on ωB97X-D3(BJ) structures, with a shared spin–orbit shift and, unless the value is vertical, zero-point energy. A member may never have been made. Each ion has the lowest form that any start reached. Other isomers weren't searched for, and may lie lower. Thresholds of attachment aren't checked against measurements."], "members": [{"member": "e⁻ + SiCpMe2 → SiCpMe + CH3⁻ (X = Cp)", "ωB97M-V": 1.96, "PBE0-D3(BJ)": 2.26, "r²SCAN-D4": 2.28, "B2GP-PLYP-D3(BJ)": 2.15, "CCSD(T)": 2.09}, {"member": "e⁻ + SiHMe2 → SiHMe + CH3⁻ (X = H)", "ωB97M-V": 2.58, "PBE0-D3(BJ)": 2.96, "r²SCAN-D4": 3.0, "B2GP-PLYP-D3(BJ)": 2.8, "CCSD(T)": 2.64}, {"member": "e⁻ + SiMe3 → SiMe2 + CH3⁻ (X = Me)", "ωB97M-V": 2.52, "PBE0-D3(BJ)": 2.91, "r²SCAN-D4": 2.93, "B2GP-PLYP-D3(BJ)": 2.73, "CCSD(T)": 2.59}, {"member": "e⁻ + SiMe2Et → SiMeEt + CH3⁻ (X = Et)", "ωB97M-V": 2.51, "PBE0-D3(BJ)": 2.89, "r²SCAN-D4": 2.92, "B2GP-PLYP-D3(BJ)": 2.72, "CCSD(T)": 2.58}, {"member": "e⁻ + SiMe2(nPr) → SiMe(nPr) + CH3⁻ (X = nPr, propyl)", "ωB97M-V": 2.51, "PBE0-D3(BJ)": 2.88, "r²SCAN-D4": 2.91, "B2GP-PLYP-D3(BJ)": 2.72, "CCSD(T)": 2.58}, {"member": "e⁻ + SiMe2(iPr) → SiMe(iPr) + CH3⁻ (X = iPr, isopropyl)", "ωB97M-V": 2.55, "PBE0-D3(BJ)": 2.92, "r²SCAN-D4": 2.94, "B2GP-PLYP-D3(BJ)": 2.76, "CCSD(T)": 2.62}, {"member": "e⁻ + SiMe2(nBu) → SiMe(nBu) + CH3⁻ (X = nBu, butyl)", "ωB97M-V": 2.54, "PBE0-D3(BJ)": 2.91, "r²SCAN-D4": 2.94, "B2GP-PLYP-D3(BJ)": 2.76, "CCSD(T)": 2.63}, {"member": "e⁻ + SiMe2(iBu) → SiMe(iBu) + CH3⁻ (X = iBu, isobutyl)", "ωB97M-V": 2.51, "PBE0-D3(BJ)": 2.89, "r²SCAN-D4": 2.91, "B2GP-PLYP-D3(BJ)": 2.72, "CCSD(T)": 2.58}, {"member": "e⁻ + SiMe2(tBu) → SiMe(tBu) + CH3⁻ (X = tBu, tert-butyl)", "ωB97M-V": 2.58, "PBE0-D3(BJ)": 2.94, "r²SCAN-D4": 2.97, "B2GP-PLYP-D3(BJ)": 2.78, "CCSD(T)": 2.65}, {"member": "e⁻ + SiMe2(CF3) → SiMe(CF3) + CH3⁻ (X = CF3, trifluoromethyl)", "ωB97M-V": 2.54, "PBE0-D3(BJ)": 2.94, "r²SCAN-D4": 2.97, "B2GP-PLYP-D3(BJ)": 2.76, "CCSD(T)": 2.61}, {"member": "e⁻ + SiMe2(vinyl) → SiMe(vinyl) + CH3⁻ (X = vinyl, vinyl)", "ωB97M-V": 2.47, "PBE0-D3(BJ)": 2.86, "r²SCAN-D4": 2.9, "B2GP-PLYP-D3(BJ)": 2.64, "CCSD(T)": 2.53}, {"member": "e⁻ + SiMe2Ph → SiMePh + CH3⁻ (X = Ph)", "ωB97M-V": 2.5, "PBE0-D3(BJ)": 2.87, "r²SCAN-D4": 2.9, "B2GP-PLYP-D3(BJ)": 2.66, "CCSD(T)": 2.55}, {"member": "e⁻ + SiMe2(SiH3) → SiMe(SiH3) + CH3⁻ (X = SiH3, silyl)", "ωB97M-V": 2.69, "PBE0-D3(BJ)": 3.07, "r²SCAN-D4": 3.09, "B2GP-PLYP-D3(BJ)": 2.9, "CCSD(T)": 2.75}, {"member": "e⁻ + SiMe2(SiMe3) → SiMe(SiMe3) + CH3⁻ (X = SiMe3, trimethylsilyl)", "ωB97M-V": 2.79, "PBE0-D3(BJ)": 3.15, "r²SCAN-D4": 3.17, "B2GP-PLYP-D3(BJ)": 2.98, "CCSD(T)": 2.83}, {"member": "e⁻ + SiMe2F → SiMeF + CH3⁻ (X = F)", "ωB97M-V": 2.16, "PBE0-D3(BJ)": 2.57, "r²SCAN-D4": 2.61, "B2GP-PLYP-D3(BJ)": 2.4, "CCSD(T)": 2.25}, {"member": "e⁻ + SiMe2Cl → SiMeCl + CH3⁻ (X = Cl)", "ωB97M-V": 2.23, "PBE0-D3(BJ)": 2.61, "r²SCAN-D4": 2.64, "B2GP-PLYP-D3(BJ)": 2.45, "CCSD(T)": 2.3}, {"member": "e⁻ + SiMe2Br → SiMeBr + CH3⁻ (X = Br)", "ωB97M-V": 2.23, "PBE0-D3(BJ)": 2.6, "r²SCAN-D4": 2.63, "B2GP-PLYP-D3(BJ)": 2.45, "CCSD(T)": 2.3}, {"member": "e⁻ + SiMe2I → SiMeI + CH3⁻ (X = I)", "ωB97M-V": 2.26, "PBE0-D3(BJ)": 2.62, "r²SCAN-D4": 2.63, "B2GP-PLYP-D3(BJ)": 2.46, "CCSD(T)": 2.31}, {"member": "e⁻ + SiMe2(NCO) → SiMe(NCO) + CH3⁻ (X = NCO, isocyanato)", "ωB97M-V": 2.25, "PBE0-D3(BJ)": 2.63, "r²SCAN-D4": 2.65, "B2GP-PLYP-D3(BJ)": 2.47, "CCSD(T)": 2.32}, {"member": "e⁻ + SiMe2(NH2) → SiMe(NH2) + CH3⁻ (X = NH2, amido)", "ωB97M-V": 1.91, "PBE0-D3(BJ)": 2.28, "r²SCAN-D4": 2.3, "B2GP-PLYP-D3(BJ)": 2.12, "CCSD(T)": 1.98}, {"member": "e⁻ + SiMe2(NHMe) → SiMe(NHMe) + CH3⁻ (X = NHMe, methylamido)", "ωB97M-V": 1.85, "PBE0-D3(BJ)": 2.21, "r²SCAN-D4": 2.22, "B2GP-PLYP-D3(BJ)": 2.03, "CCSD(T)": 1.91}, {"member": "e⁻ + SiMe2(NHtBu) → SiMe(NHtBu) + CH3⁻ (X = NHtBu, tert-butylamido)", "ωB97M-V": 1.86, "PBE0-D3(BJ)": 2.21, "r²SCAN-D4": 2.22, "B2GP-PLYP-D3(BJ)": 2.04, "CCSD(T)": 1.91}, {"member": "e⁻ + SiMe2(NMe2) → SiMe(NMe2) + CH3⁻ (X = NMe2, dimethylamido)", "ωB97M-V": 1.89, "PBE0-D3(BJ)": 2.24, "r²SCAN-D4": 2.24, "B2GP-PLYP-D3(BJ)": 2.07, "CCSD(T)": 1.93}, {"member": "e⁻ + SiMe2(NEtMe) → SiMe(NEtMe) + CH3⁻ (X = NEtMe, ethylmethylamido)", "ωB97M-V": 1.9, "PBE0-D3(BJ)": 2.25, "r²SCAN-D4": 2.25, "B2GP-PLYP-D3(BJ)": 2.07, "CCSD(T)": 1.93}, {"member": "e⁻ + SiMe2(NEt2) → SiMe(NEt2) + CH3⁻ (X = NEt2, diethylamido)", "ωB97M-V": 1.9, "PBE0-D3(BJ)": 2.24, "r²SCAN-D4": 2.25, "B2GP-PLYP-D3(BJ)": 2.06, "CCSD(T)": 1.93}, {"member": "e⁻ + SiMe2(NiPr2) → SiMe(NiPr2) + CH3⁻ (X = NiPr2, diisopropylamido)", "ωB97M-V": 1.91, "PBE0-D3(BJ)": 2.24, "r²SCAN-D4": 2.25, "B2GP-PLYP-D3(BJ)": 2.07}, {"member": "e⁻ + SiMe2(NC4H8) → SiMe(NC4H8) + CH3⁻ (X = NC4H8, pyrrolidino)", "ωB97M-V": 1.89, "PBE0-D3(BJ)": 2.24, "r²SCAN-D4": 2.23, "B2GP-PLYP-D3(BJ)": 2.07, "CCSD(T)": 1.93}, {"member": "e⁻ + SiMe2(NHSiMe3) → SiMe(NHSiMe3) + CH3⁻ (X = NHSiMe3, trimethylsilylamido)", "ωB97M-V": 1.98, "PBE0-D3(BJ)": 2.35, "r²SCAN-D4": 2.36, "B2GP-PLYP-D3(BJ)": 2.18, "CCSD(T)": 2.04}, {"member": "e⁻ + SiMe2(OH) → SiMe(OH) + CH3⁻ (X = OH, hydroxo)", "ωB97M-V": 2.05, "PBE0-D3(BJ)": 2.44, "r²SCAN-D4": 2.46, "B2GP-PLYP-D3(BJ)": 2.27, "CCSD(T)": 2.12}, {"member": "e⁻ + SiMe2(OMe) → SiMe(OMe) + CH3⁻ (X = OMe, methoxo)", "ωB97M-V": 2.02, "PBE0-D3(BJ)": 2.4, "r²SCAN-D4": 2.42, "B2GP-PLYP-D3(BJ)": 2.22, "CCSD(T)": 2.1}, {"member": "e⁻ + SiMe2(OEt) → SiMe(OEt) + CH3⁻ (X = OEt, ethoxo)", "ωB97M-V": 2.02, "PBE0-D3(BJ)": 2.4, "r²SCAN-D4": 2.42, "B2GP-PLYP-D3(BJ)": 2.23, "CCSD(T)": 2.1}, {"member": "e⁻ + SiMe2(OiPr) → SiMe(OiPr) + CH3⁻ (X = OiPr, isopropoxo)", "ωB97M-V": 2.02, "PBE0-D3(BJ)": 2.39, "r²SCAN-D4": 2.41, "B2GP-PLYP-D3(BJ)": 2.22, "CCSD(T)": 2.09}, {"member": "e⁻ + SiMe2(OtBu) → SiMe(OtBu) + CH3⁻ (X = OtBu, tert-butoxo)", "ωB97M-V": 2.04, "PBE0-D3(BJ)": 2.43, "r²SCAN-D4": 2.45, "B2GP-PLYP-D3(BJ)": 2.25, "CCSD(T)": 2.12}, {"member": "e⁻ + SiMe2(OSiH3) → SiMe(OSiH3) + CH3⁻ (X = OSiH3, siloxo)", "ωB97M-V": 2.13, "PBE0-D3(BJ)": 2.53, "r²SCAN-D4": 2.56, "B2GP-PLYP-D3(BJ)": 2.35, "CCSD(T)": 2.22}, {"member": "e⁻ + SiMe2(OSiMe3) → SiMe(OSiMe3) + CH3⁻ (X = OSiMe3, trimethylsiloxo)", "ωB97M-V": 2.13, "PBE0-D3(BJ)": 2.52, "r²SCAN-D4": 2.55, "B2GP-PLYP-D3(BJ)": 2.35, "CCSD(T)": 2.22}, {"member": "e⁻ + SiMe2(SH) → SiMe(SH) + CH3⁻ (X = SH, sulfanyl)", "ωB97M-V": 2.06, "PBE0-D3(BJ)": 2.42, "r²SCAN-D4": 2.42, "B2GP-PLYP-D3(BJ)": 2.26, "CCSD(T)": 2.12}, {"member": "e⁻ + SiMe2(SMe) → SiMe(SMe) + CH3⁻ (X = SMe, methanethiolato)", "ωB97M-V": 1.99, "PBE0-D3(BJ)": 2.34, "r²SCAN-D4": 2.33, "B2GP-PLYP-D3(BJ)": 2.18, "CCSD(T)": 2.06}], "agreement": {"margin": 0.05, "all methods": {"on_each_member's_sign": {"agree": 37, "disagree": 0}, "on_each_pair's_order": {"agree": 540, "disagree": 0, "too_close_to_tell": 126}}, "PBE0-D3(BJ) against ωB97M-V": {"on_each_member's_sign": {"agree": 37, "disagree": 0}, "on_each_pair's_order": {"agree": 549, "disagree": 0, "too_close_to_tell": 117}, "mean_difference": 0.37, "mean_absolute_difference_as_percent_of_the_mean_size": 16.7, "mean_absolute_difference_in_changes_between_members_as_percent_of_their_mean_size": 7.1}, "r²SCAN-D4 against ωB97M-V": {"on_each_member's_sign": {"agree": 37, "disagree": 0}, "on_each_pair's_order": {"agree": 550, "disagree": 0, "too_close_to_tell": 116}, "mean_difference": 0.389, "mean_absolute_difference_as_percent_of_the_mean_size": 17.6, "mean_absolute_difference_in_changes_between_members_as_percent_of_their_mean_size": 10.6}, "B2GP-PLYP-D3(BJ) against ωB97M-V": {"on_each_member's_sign": {"agree": 37, "disagree": 0}, "on_each_pair's_order": {"agree": 560, "disagree": 0, "too_close_to_tell": 106}, "mean_difference": 0.201, "mean_absolute_difference_as_percent_of_the_mean_size": 9.1, "mean_absolute_difference_in_changes_between_members_as_percent_of_their_mean_size": 7.0}, "CCSD(T) against ωB97M-V": {"on_each_member's_sign": {"agree": 36, "disagree": 0}, "on_each_pair's_order": {"agree": 526, "disagree": 0, "too_close_to_tell": 104}, "mean_difference": 0.0667, "mean_absolute_difference_as_percent_of_the_mean_size": 3.0, "mean_absolute_difference_in_changes_between_members_as_percent_of_their_mean_size": 6.3}}}, {"quantity": "the threshold at 0 K of dissociative ionisation, in eV", "methods_and_checks": ["A threshold is the least energy that an electron has to bring for the parts at rest, with no barrier or resonance calculated, and a negative one means that the step gives out energy. Single points in PySCF, in a triple-zeta basis with diffuse functions (quadruple zeta for CCSD(T)), on ωB97X-D3(BJ) structures, with a shared spin–orbit shift and, unless the value is vertical, zero-point energy. A member may never have been made. Each ion has the lowest form that any start reached. Other isomers weren't searched for, and may lie lower. The check that follows covers only the members that are marked as within it. On 16 measured thresholds of dissociative ionisation (of halomethanes, three hydrides and three carbonyls), ωB97M-V is off by a mean of 0.25 eV (2.1%), which passes the limit of 3% that was set beforehand, as do its trends."], "members": [{"member": "e⁻ + SiCpMe2 → SiCpMe⁺ (rearranged) + CH3 + 2 e⁻ (X = Cp)", "note": "SiCpMe⁺ has 1 new Si–C contact at a bonding distance (2.10 Å). So this value isn't comparable with an intact ion's.", "ωB97M-V": 9.14, "PBE0-D3(BJ)": 9.15, "r²SCAN-D4": 9.07, "B2GP-PLYP-D3(BJ)": 9.24, "CCSD(T)": 9.35}, {"member": "e⁻ + SiHMe2 → SiHMe⁺ + CH3 + 2 e⁻ (X = H)", "ωB97M-V": 10.94, "PBE0-D3(BJ)": 11.05, "r²SCAN-D4": 10.95, "B2GP-PLYP-D3(BJ)": 10.93, "CCSD(T)": 11.08}, {"member": "e⁻ + SiMe3 → SiMe2⁺ + CH3 + 2 e⁻ (X = Me)", "ωB97M-V": 10.32, "PBE0-D3(BJ)": 10.4, "r²SCAN-D4": 10.28, "B2GP-PLYP-D3(BJ)": 10.32, "CCSD(T)": 10.49}, {"member": "e⁻ + SiMe2Et → SiMeEt⁺ + CH3 + 2 e⁻ (X = Et)", "ωB97M-V": 10.2, "PBE0-D3(BJ)": 10.27, "r²SCAN-D4": 10.15, "B2GP-PLYP-D3(BJ)": 10.2, "CCSD(T)": 10.37}, {"member": "e⁻ + SiMe2(nPr) → SiMe(nPr)⁺ + CH3 + 2 e⁻ (X = nPr, propyl)", "ωB97M-V": 10.04, "PBE0-D3(BJ)": 10.04, "r²SCAN-D4": 9.95, "B2GP-PLYP-D3(BJ)": 10.06, "CCSD(T)": 10.21}, {"member": "e⁻ + SiMe2(iPr) → SiMe(iPr)⁺ + CH3 + 2 e⁻ (X = iPr, isopropyl)", "ωB97M-V": 10.11, "PBE0-D3(BJ)": 10.12, "r²SCAN-D4": 10.0, "B2GP-PLYP-D3(BJ)": 10.14, "CCSD(T)": 10.29}, {"member": "e⁻ + SiMe2(nBu) → SiMe(nBu)⁺ + CH3 + 2 e⁻ (X = nBu, butyl)", "ωB97M-V": 9.77, "PBE0-D3(BJ)": 9.7, "r²SCAN-D4": 9.58, "B2GP-PLYP-D3(BJ)": 9.75, "CCSD(T)": 9.91}, {"member": "e⁻ + SiMe2(iBu) → SiMe(iBu)⁺ + CH3 + 2 e⁻ (X = iBu, isobutyl)", "ωB97M-V": 9.99, "PBE0-D3(BJ)": 9.97, "r²SCAN-D4": 9.87, "B2GP-PLYP-D3(BJ)": 10.0, "CCSD(T)": 10.16}, {"member": "e⁻ + SiMe2(tBu) → SiMe(tBu)⁺ + CH3 + 2 e⁻ (X = tBu, tert-butyl)", "ωB97M-V": 10.04, "PBE0-D3(BJ)": 10.03, "r²SCAN-D4": 9.92, "B2GP-PLYP-D3(BJ)": 10.06, "CCSD(T)": 10.22}, {"member": "e⁻ + SiMe2(CF3) → SiMe(CF3)⁺ + CH3 + 2 e⁻ (X = CF3, trifluoromethyl)", "ωB97M-V": 11.48, "PBE0-D3(BJ)": 11.52, "r²SCAN-D4": 11.41, "B2GP-PLYP-D3(BJ)": 11.51, "CCSD(T)": 11.67}, {"member": "e⁻ + SiMe2(vinyl) → SiMe(vinyl)⁺ + CH3 + 2 e⁻ (X = vinyl, vinyl)", "ωB97M-V": 10.24, "PBE0-D3(BJ)": 10.3, "r²SCAN-D4": 10.2, "B2GP-PLYP-D3(BJ)": 10.19, "CCSD(T)": 10.39}, {"member": "e⁻ + SiMe2Ph → SiMePh⁺ + CH3 + 2 e⁻ (X = Ph)", "ωB97M-V": 10.0, "PBE0-D3(BJ)": 10.01, "r²SCAN-D4": 9.88, "B2GP-PLYP-D3(BJ)": 9.92, "CCSD(T)": 10.13}, {"member": "e⁻ + SiMe2(SiH3) → SiMe(SiH3)⁺ + CH3 + 2 e⁻ (X = SiH3, silyl)", "ωB97M-V": 10.41, "PBE0-D3(BJ)": 10.52, "r²SCAN-D4": 10.43, "B2GP-PLYP-D3(BJ)": 10.4, "CCSD(T)": 10.55}, {"member": "e⁻ + SiMe2(SiMe3) → SiMe(SiMe3)⁺ + CH3 + 2 e⁻ (X = SiMe3, trimethylsilyl)", "ωB97M-V": 9.82, "PBE0-D3(BJ)": 9.89, "r²SCAN-D4": 9.79, "B2GP-PLYP-D3(BJ)": 9.83, "CCSD(T)": 9.99}, {"member": "e⁻ + SiMe2F → SiMeF⁺ + CH3 + 2 e⁻ (X = F)", "ωB97M-V": 11.01, "PBE0-D3(BJ)": 11.13, "r²SCAN-D4": 11.01, "B2GP-PLYP-D3(BJ)": 11.04, "CCSD(T)": 11.16}, {"member": "e⁻ + SiMe2Cl → SiMeCl⁺ + CH3 + 2 e⁻ (X = Cl)", "ωB97M-V": 10.85, "PBE0-D3(BJ)": 10.94, "r²SCAN-D4": 10.8, "B2GP-PLYP-D3(BJ)": 10.86, "CCSD(T)": 10.98}, {"member": "e⁻ + SiMe2Br → SiMeBr⁺ + CH3 + 2 e⁻ (X = Br)", "ωB97M-V": 10.76, "PBE0-D3(BJ)": 10.83, "r²SCAN-D4": 10.69, "B2GP-PLYP-D3(BJ)": 10.75, "CCSD(T)": 10.88}, {"member": "e⁻ + SiMe2I → SiMeI⁺ + CH3 + 2 e⁻ (X = I)", "ωB97M-V": 10.62, "PBE0-D3(BJ)": 10.66, "r²SCAN-D4": 10.51, "B2GP-PLYP-D3(BJ)": 10.57, "CCSD(T)": 10.67}, {"member": "e⁻ + SiMe2(NCO) → SiMe(NCO)⁺ + CH3 + 2 e⁻ (X = NCO, isocyanato)", "ωB97M-V": 10.6, "PBE0-D3(BJ)": 10.69, "r²SCAN-D4": 10.55, "B2GP-PLYP-D3(BJ)": 10.62, "CCSD(T)": 10.74}, {"member": "e⁻ + SiMe2(NH2) → SiMe(NH2)⁺ + CH3 + 2 e⁻ (X = NH2, amido)", "ωB97M-V": 9.9, "PBE0-D3(BJ)": 9.96, "r²SCAN-D4": 9.82, "B2GP-PLYP-D3(BJ)": 9.87, "CCSD(T)": 10.0}, {"member": "e⁻ + SiMe2(NHMe) → SiMe(NHMe)⁺ + CH3 + 2 e⁻ (X = NHMe, methylamido)", "ωB97M-V": 9.68, "PBE0-D3(BJ)": 9.73, "r²SCAN-D4": 9.58, "B2GP-PLYP-D3(BJ)": 9.63, "CCSD(T)": 9.76}, {"member": "e⁻ + SiMe2(NHtBu) → SiMe(NHtBu)⁺ + CH3 + 2 e⁻ (X = NHtBu, tert-butylamido)", "ωB97M-V": 9.44, "PBE0-D3(BJ)": 9.44, "r²SCAN-D4": 9.29, "B2GP-PLYP-D3(BJ)": 9.37, "CCSD(T)": 9.52}, {"member": "e⁻ + SiMe2(NEtMe) → SiMe(NEtMe)⁺ + CH3 + 2 e⁻ (X = NEtMe, ethylmethylamido)", "ωB97M-V": 9.44, "PBE0-D3(BJ)": 9.43, "r²SCAN-D4": 9.28, "B2GP-PLYP-D3(BJ)": 9.36, "CCSD(T)": 9.5}, {"member": "e⁻ + SiMe2(NEt2) → SiMe(NEt2)⁺ + CH3 + 2 e⁻ (X = NEt2, diethylamido)", "ωB97M-V": 9.38, "PBE0-D3(BJ)": 9.37, "r²SCAN-D4": 9.21, "B2GP-PLYP-D3(BJ)": 9.3, "CCSD(T)": 9.45}, {"member": "e⁻ + SiMe2(NiPr2) → SiMe(NiPr2)⁺ + CH3 + 2 e⁻ (X = NiPr2, diisopropylamido)", "ωB97M-V": 9.22, "PBE0-D3(BJ)": 9.21, "r²SCAN-D4": 9.05, "B2GP-PLYP-D3(BJ)": 9.11}, {"member": "e⁻ + SiMe2(NC4H8) → SiMe(NC4H8)⁺ + CH3 + 2 e⁻ (X = NC4H8, pyrrolidino)", "ωB97M-V": 9.42, "PBE0-D3(BJ)": 9.43, "r²SCAN-D4": 9.27, "B2GP-PLYP-D3(BJ)": 9.33, "CCSD(T)": 9.47}, {"member": "e⁻ + SiMe2(OH) → SiMe(OH)⁺ + CH3 + 2 e⁻ (X = OH, hydroxo)", "ωB97M-V": 10.27, "PBE0-D3(BJ)": 10.37, "r²SCAN-D4": 10.24, "B2GP-PLYP-D3(BJ)": 10.28, "CCSD(T)": 10.42}, {"member": "e⁻ + SiMe2(OMe) → SiMe(OMe)⁺ + CH3 + 2 e⁻ (X = OMe, methoxo)", "ωB97M-V": 10.0, "PBE0-D3(BJ)": 10.1, "r²SCAN-D4": 9.95, "B2GP-PLYP-D3(BJ)": 9.98, "CCSD(T)": 10.14}, {"member": "e⁻ + SiMe2(OEt) → SiMe(OEt)⁺ + CH3 + 2 e⁻ (X = OEt, ethoxo)", "ωB97M-V": 9.91, "PBE0-D3(BJ)": 9.98, "r²SCAN-D4": 9.83, "B2GP-PLYP-D3(BJ)": 9.88, "CCSD(T)": 10.04}, {"member": "e⁻ + SiMe2(OiPr) → SiMe(OiPr)⁺ + CH3 + 2 e⁻ (X = OiPr, isopropoxo)", "ωB97M-V": 9.82, "PBE0-D3(BJ)": 9.88, "r²SCAN-D4": 9.73, "B2GP-PLYP-D3(BJ)": 9.79, "CCSD(T)": 9.96}, {"member": "e⁻ + SiMe2(OtBu) → SiMe(OtBu)⁺ + CH3 + 2 e⁻ (X = OtBu, tert-butoxo)", "ωB97M-V": 9.69, "PBE0-D3(BJ)": 9.76, "r²SCAN-D4": 9.61, "B2GP-PLYP-D3(BJ)": 9.66, "CCSD(T)": 9.83}, {"member": "e⁻ + SiMe2(OSiH3) → SiMe(OSiH3)⁺ + CH3 + 2 e⁻ (X = OSiH3, siloxo)", "ωB97M-V": 10.11, "PBE0-D3(BJ)": 10.2, "r²SCAN-D4": 10.09, "B2GP-PLYP-D3(BJ)": 10.09, "CCSD(T)": 10.24}, {"member": "e⁻ + SiMe2(OSiMe3) → SiMe(OSiMe3)⁺ + CH3 + 2 e⁻ (X = OSiMe3, trimethylsiloxo)", "ωB97M-V": 9.74, "PBE0-D3(BJ)": 9.81, "r²SCAN-D4": 9.68, "B2GP-PLYP-D3(BJ)": 9.74, "CCSD(T)": 9.9}, {"member": "e⁻ + SiMe2(SH) → SiMe(SH)⁺ + CH3 + 2 e⁻ (X = SH, sulfanyl)", "ωB97M-V": 10.35, "PBE0-D3(BJ)": 10.41, "r²SCAN-D4": 10.26, "B2GP-PLYP-D3(BJ)": 10.33, "CCSD(T)": 10.46}, {"member": "e⁻ + SiMe2(SMe) → SiMe(SMe)⁺ + CH3 + 2 e⁻ (X = SMe, methanethiolato)", "ωB97M-V": 10.03, "PBE0-D3(BJ)": 10.06, "r²SCAN-D4": 9.9, "B2GP-PLYP-D3(BJ)": 9.98, "CCSD(T)": 10.12}], "agreement": {"margin": 0.05, "all methods": {"on_each_member's_sign": {"agree": 35, "disagree": 0}, "on_each_pair's_order": {"agree": 543, "disagree": 4, "too_close_to_tell": 48}}, "PBE0-D3(BJ) against ωB97M-V": {"on_each_member's_sign": {"agree": 35, "disagree": 0}, "on_each_pair's_order": {"agree": 554, "disagree": 1, "too_close_to_tell": 40}, "mean_difference": 0.0463, "mean_absolute_difference_as_percent_of_the_mean_size": 0.5, "mean_absolute_difference_in_changes_between_members_as_percent_of_their_mean_size": 8.7}, "r²SCAN-D4 against ωB97M-V": {"on_each_member's_sign": {"agree": 35, "disagree": 0}, "on_each_pair's_order": {"agree": 551, "disagree": 0, "too_close_to_tell": 44}, "mean_difference": -0.0831, "mean_absolute_difference_as_percent_of_the_mean_size": 0.8, "mean_absolute_difference_in_changes_between_members_as_percent_of_their_mean_size": 10.1}, "B2GP-PLYP-D3(BJ) against ωB97M-V": {"on_each_member's_sign": {"agree": 35, "disagree": 0}, "on_each_pair's_order": {"agree": 553, "disagree": 1, "too_close_to_tell": 41}, "mean_difference": -0.0186, "mean_absolute_difference_as_percent_of_the_mean_size": 0.3, "mean_absolute_difference_in_changes_between_members_as_percent_of_their_mean_size": 8.0}, "CCSD(T) against ωB97M-V": {"on_each_member's_sign": {"agree": 34, "disagree": 0}, "on_each_pair's_order": {"agree": 521, "disagree": 0, "too_close_to_tell": 40}, "mean_difference": 0.133, "mean_absolute_difference_as_percent_of_the_mean_size": 1.3, "mean_absolute_difference_in_changes_between_members_as_percent_of_their_mean_size": 7.9}}}, {"quantity": "the threshold at 0 K of dissociative attachment, with the electron on what remains, in eV", "methods_and_checks": ["A threshold is the least energy that an electron has to bring for the parts at rest, with no barrier or resonance calculated, and a negative one means that the step gives out energy. Single points in PySCF, in a triple-zeta basis with diffuse functions (quadruple zeta for CCSD(T)), on ωB97X-D3(BJ) structures, with a shared spin–orbit shift and, unless the value is vertical, zero-point energy. A member may never have been made. Each ion has the lowest form that any start reached. Other isomers weren't searched for, and may lie lower. Thresholds of attachment aren't checked against measurements."], "members": [{"member": "e⁻ + SiCpMe2 → SiCpMe⁻ (rearranged) + CH3 (X = Cp)", "note": "SiCpMe⁻ has 1 stretched or broken Si–C bond (2.87 Å). So this value isn't comparable with an intact ion's.", "ωB97M-V": 1.82, "PBE0-D3(BJ)": 1.83, "r²SCAN-D4": 1.68, "B2GP-PLYP-D3(BJ)": 1.81, "CCSD(T)": 1.78}, {"member": "e⁻ + SiHMe2 → SiHMe⁻ + CH3 (X = H)", "ωB97M-V": 2.04, "PBE0-D3(BJ)": 2.05, "r²SCAN-D4": 1.91, "B2GP-PLYP-D3(BJ)": 2.08, "CCSD(T)": 1.99}, {"member": "e⁻ + SiMe3 → SiMe2⁻ + CH3 (X = Me)", "ωB97M-V": 2.25, "PBE0-D3(BJ)": 2.28, "r²SCAN-D4": 2.14, "B2GP-PLYP-D3(BJ)": 2.27, "CCSD(T)": 2.2}, {"member": "e⁻ + SiMe2Et → SiMeEt⁻ + CH3 (X = Et)", "ωB97M-V": 2.19, "PBE0-D3(BJ)": 2.22, "r²SCAN-D4": 2.07, "B2GP-PLYP-D3(BJ)": 2.21, "CCSD(T)": 2.13}, {"member": "e⁻ + SiMe2(nPr) → SiMe(nPr)⁻ + CH3 (X = nPr, propyl)", "ωB97M-V": 2.19, "PBE0-D3(BJ)": 2.22, "r²SCAN-D4": 2.07, "B2GP-PLYP-D3(BJ)": 2.21, "CCSD(T)": 2.12}, {"member": "e⁻ + SiMe2(iPr) → SiMe(iPr)⁻ + CH3 (X = iPr, isopropyl)", "ωB97M-V": 2.14, "PBE0-D3(BJ)": 2.16, "r²SCAN-D4": 2.01, "B2GP-PLYP-D3(BJ)": 2.16, "CCSD(T)": 2.08}, {"member": "e⁻ + SiMe2(nBu) → SiMe(nBu)⁻ + CH3 (X = nBu, butyl)", "ωB97M-V": 2.22, "PBE0-D3(BJ)": 2.25, "r²SCAN-D4": 2.1, "B2GP-PLYP-D3(BJ)": 2.25, "CCSD(T)": 2.15}, {"member": "e⁻ + SiMe2(iBu) → SiMe(iBu)⁻ + CH3 (X = iBu, isobutyl)", "ωB97M-V": 2.15, "PBE0-D3(BJ)": 2.18, "r²SCAN-D4": 2.03, "B2GP-PLYP-D3(BJ)": 2.18, "CCSD(T)": 2.09}, {"member": "e⁻ + SiMe2(tBu) → SiMe(tBu)⁻ + CH3 (X = tBu, tert-butyl)", "ωB97M-V": 2.11, "PBE0-D3(BJ)": 2.13, "r²SCAN-D4": 1.98, "B2GP-PLYP-D3(BJ)": 2.13, "CCSD(T)": 2.04}, {"member": "e⁻ + SiMe2(CF3) → SiMe(CF3)⁻ + CH3 (X = CF3, trifluoromethyl)", "ωB97M-V": 1.34, "PBE0-D3(BJ)": 1.4, "r²SCAN-D4": 1.25, "B2GP-PLYP-D3(BJ)": 1.36, "CCSD(T)": 1.29}, {"member": "e⁻ + SiMe2(vinyl) → SiMe(vinyl)⁻ + CH3 (X = vinyl, vinyl)", "ωB97M-V": 1.89, "PBE0-D3(BJ)": 1.92, "r²SCAN-D4": 1.76, "B2GP-PLYP-D3(BJ)": 1.92, "CCSD(T)": 1.86}, {"member": "e⁻ + SiMe2Ph → SiMePh⁻ + CH3 (X = Ph)", "ωB97M-V": 1.78, "PBE0-D3(BJ)": 1.79, "r²SCAN-D4": 1.63, "B2GP-PLYP-D3(BJ)": 1.82, "CCSD(T)": 1.73}, {"member": "e⁻ + SiMe2(SiH3) → SiMe(SiH3)⁻ + CH3 (X = SiH3, silyl)", "ωB97M-V": 1.55, "PBE0-D3(BJ)": 1.58, "r²SCAN-D4": 1.42, "B2GP-PLYP-D3(BJ)": 1.6, "CCSD(T)": 1.51}, {"member": "e⁻ + SiMe2(SiMe3) → SiMe(SiMe3)⁻ + CH3 (X = SiMe3, trimethylsilyl)", "ωB97M-V": 1.8, "PBE0-D3(BJ)": 1.85, "r²SCAN-D4": 1.68, "B2GP-PLYP-D3(BJ)": 1.82, "CCSD(T)": 1.71}, {"member": "e⁻ + SiMe2F → SiMeF⁻ + CH3 (X = F)", "ωB97M-V": 1.95, "PBE0-D3(BJ)": 1.99, "r²SCAN-D4": 1.89, "B2GP-PLYP-D3(BJ)": 2.0, "CCSD(T)": 1.94}, {"member": "e⁻ + SiMe2Cl → SiMeCl⁻ + CH3 (X = Cl)", "ωB97M-V": 1.56, "PBE0-D3(BJ)": 1.6, "r²SCAN-D4": 1.49, "B2GP-PLYP-D3(BJ)": 1.59, "CCSD(T)": 1.53}, {"member": "e⁻ + SiMe2Br → SiMeBr⁻ + CH3 (X = Br)", "ωB97M-V": 1.41, "PBE0-D3(BJ)": 1.45, "r²SCAN-D4": 1.33, "B2GP-PLYP-D3(BJ)": 1.43, "CCSD(T)": 1.36}, {"member": "e⁻ + SiMe2I → SiMeI⁻ + CH3 (X = I)", "ωB97M-V": 1.22, "PBE0-D3(BJ)": 1.26, "r²SCAN-D4": 1.14, "B2GP-PLYP-D3(BJ)": 1.25, "CCSD(T)": 1.17}, {"member": "e⁻ + SiMe2(NCO) → SiMe(NCO)⁻ + CH3 (X = NCO, isocyanato)", "ωB97M-V": 1.55, "PBE0-D3(BJ)": 1.58, "r²SCAN-D4": 1.48, "B2GP-PLYP-D3(BJ)": 1.56, "CCSD(T)": 1.48}, {"member": "e⁻ + SiMe2(NiPr2) → SiMe(NiPr2)⁻ + CH3 (X = NiPr2, diisopropylamido)", "ωB97M-V": 2.21, "PBE0-D3(BJ)": 2.22, "r²SCAN-D4": 2.08, "B2GP-PLYP-D3(BJ)": 2.23}, {"member": "e⁻ + SiMe2(NC4H8) → SiMe(NC4H8)⁻ + CH3 (X = NC4H8, pyrrolidino)", "ωB97M-V": 2.17, "PBE0-D3(BJ)": 2.18, "r²SCAN-D4": 2.03, "B2GP-PLYP-D3(BJ)": 2.18, "CCSD(T)": 2.09}, {"member": "e⁻ + SiMe2(OH) → SiMe(OH)⁻ + CH3 (X = OH, hydroxo)", "ωB97M-V": 2.18, "PBE0-D3(BJ)": 2.21, "r²SCAN-D4": 2.09, "B2GP-PLYP-D3(BJ)": 2.22, "CCSD(T)": 2.14}, {"member": "e⁻ + SiMe2(OMe) → SiMe(OMe)⁻ + CH3 (X = OMe, methoxo)", "ωB97M-V": 2.08, "PBE0-D3(BJ)": 2.11, "r²SCAN-D4": 1.99, "B2GP-PLYP-D3(BJ)": 2.12, "CCSD(T)": 2.05}, {"member": "e⁻ + SiMe2(OEt) → SiMe(OEt)⁻ + CH3 (X = OEt, ethoxo)", "ωB97M-V": 2.09, "PBE0-D3(BJ)": 2.11, "r²SCAN-D4": 2.0, "B2GP-PLYP-D3(BJ)": 2.13, "CCSD(T)": 2.06}, {"member": "e⁻ + SiMe2(OiPr) → SiMe(OiPr)⁻ + CH3 (X = OiPr, isopropoxo)", "ωB97M-V": 2.07, "PBE0-D3(BJ)": 2.1, "r²SCAN-D4": 1.98, "B2GP-PLYP-D3(BJ)": 2.11, "CCSD(T)": 2.04}, {"member": "e⁻ + SiMe2(OtBu) → SiMe(OtBu)⁻ + CH3 (X = OtBu, tert-butoxo)", "ωB97M-V": 2.13, "PBE0-D3(BJ)": 2.16, "r²SCAN-D4": 2.04, "B2GP-PLYP-D3(BJ)": 2.17, "CCSD(T)": 2.09}, {"member": "e⁻ + SiMe2(OSiH3) → SiMe(OSiH3)⁻ + CH3 (X = OSiH3, siloxo)", "ωB97M-V": 1.92, "PBE0-D3(BJ)": 1.96, "r²SCAN-D4": 1.83, "B2GP-PLYP-D3(BJ)": 1.97, "CCSD(T)": 1.9}, {"member": "e⁻ + SiMe2(OSiMe3) → SiMe(OSiMe3)⁻ + CH3 (X = OSiMe3, trimethylsiloxo)", "ωB97M-V": 2.09, "PBE0-D3(BJ)": 2.13, "r²SCAN-D4": 2.0, "B2GP-PLYP-D3(BJ)": 2.13, "CCSD(T)": 2.05}, {"member": "e⁻ + SiMe2(SH) → SiMe(SH)⁻ + CH3 (X = SH, sulfanyl)", "ωB97M-V": 1.66, "PBE0-D3(BJ)": 1.69, "r²SCAN-D4": 1.57, "B2GP-PLYP-D3(BJ)": 1.69, "CCSD(T)": 1.61}, {"member": "e⁻ + SiMe2(SMe) → SiMe(SMe)⁻ + CH3 (X = SMe, methanethiolato)", "ωB97M-V": 1.68, "PBE0-D3(BJ)": 1.72, "r²SCAN-D4": 1.59, "B2GP-PLYP-D3(BJ)": 1.7, "CCSD(T)": 1.63}], "agreement": {"margin": 0.05, "all methods": {"on_each_member's_sign": {"agree": 30, "disagree": 0}, "on_each_pair's_order": {"agree": 353, "disagree": 0, "too_close_to_tell": 82}}, "PBE0-D3(BJ) against ωB97M-V": {"on_each_member's_sign": {"agree": 30, "disagree": 0}, "on_each_pair's_order": {"agree": 368, "disagree": 0, "too_close_to_tell": 67}, "mean_difference": 0.0297, "mean_absolute_difference_as_percent_of_the_mean_size": 1.5, "mean_absolute_difference_in_changes_between_members_as_percent_of_their_mean_size": 4.0}, "r²SCAN-D4 against ωB97M-V": {"on_each_member's_sign": {"agree": 30, "disagree": 0}, "on_each_pair's_order": {"agree": 356, "disagree": 0, "too_close_to_tell": 79}, "mean_difference": -0.106, "mean_absolute_difference_as_percent_of_the_mean_size": 5.5, "mean_absolute_difference_in_changes_between_members_as_percent_of_their_mean_size": 8.5}, "B2GP-PLYP-D3(BJ) against ωB97M-V": {"on_each_member's_sign": {"agree": 30, "disagree": 0}, "on_each_pair's_order": {"agree": 362, "disagree": 0, "too_close_to_tell": 73}, "mean_difference": 0.0287, "mean_absolute_difference_as_percent_of_the_mean_size": 1.5, "mean_absolute_difference_in_changes_between_members_as_percent_of_their_mean_size": 4.5}, "CCSD(T) against ωB97M-V": {"on_each_member's_sign": {"agree": 29, "disagree": 0}, "on_each_pair's_order": {"agree": 335, "disagree": 0, "too_close_to_tell": 71}, "mean_difference": -0.0486, "mean_absolute_difference_as_percent_of_the_mean_size": 2.6, "mean_absolute_difference_in_changes_between_members_as_percent_of_their_mean_size": 6.3}}}]}